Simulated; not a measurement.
{"formula": "Rb2Cd2SeS2", "space_group": "C2/m", "property": "band gap", "method": {"name": "HSE06, without phonons or spin–orbit coupling, but for the values that name the coupling", "program": "dft", "known_error": "In our tests on 150 semiconductors to which it gave 1 to 4 eV, HSE06 missed the measured gap by 0.3 eV on average, and was up to about 1 eV too narrow in ionic ones."}, "notes": ["Coordinates of k are in the reciprocal axes of the conventional cell."], "structure": {"cell": {"a": 14.371, "b": 4.197, "c": 8.563, "beta": 125.24}, "sites": [["Rb", "4i", 0.446, 0, 0.2413], ["Cd", "4i", 0.2004, 0, 0.3163], ["Se", "2a", 0, 0, 0], ["S", "4i", 0.1757, 0, 0.6026]], "relaxed_in": "r²SCAN+rVV10", "starting_structure": "a calculated one from the Alexandria database"}, "values": {"band_gap_eV": 1.78, "gap_type": "indirect, but nearly direct", "valence_top_at": "zone-boundary point k = (0, 0, 0.5)", "conduction_bottom_at": "Γ", "least_direct_gap_eV": 1.8, "least_direct_gap_at": "Γ", "band_gap_with_spin_orbit_eV": 1.77}, "ground_state": {"method": "r²SCAN+rVV10", "program": "dft", "energy_above_hull_meV_per_atom": 56, "band_gap_eV": 1.21, "magnetic_order": "none"}, "notes_on_the_results": {"notes": ["The gap with spin–orbit coupling is HSE06's, less the 0.01 eV that the coupling takes from the gap in r²SCAN on this structure."]}, "run_times": {"this_property": ["HSE06 single point with band energies (7 atoms, 108 k-points, bands at 2 k-points): 24 s on 16 vCPUs (Intel Xeon).", "r²SCAN single point, 2 runs (7 atoms): 9 s (48 k-points) and 10 s (200 k-points) on 4 vCPUs (Intel Xeon).", "r²SCAN single point with band energies, 2 runs (7 atoms, 48 k-points): 8 s (bands at 10 k-points) and 15 s (bands at 88 k-points) on 4 vCPUs (Intel Xeon).", "r²SCAN+SOC single point with band energies (7 atoms, 48 k-points, with a search for the band edges over many further k-points): 15 s on 16 vCPUs (Intel Xeon).", "Together these used 13 vCPU-minutes.", "Of these, the runs added for a study of the band edges with spin–orbit coupling (methods run: r²SCAN, r²SCAN+SOC) used 6.8 vCPU-minutes.", "A calculation may also rest on runs that weren't added for it."]}}